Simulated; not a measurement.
{"formula": "Li2Fe3PtO8", "space_group": "R-3m", "property": "electric field gradients and quadrupole couplings", "method": {"name": "r²SCAN+U (U = 2.5 eV on Fe)", "program": "dft", "known_error": "In our tests on 74 crystals, none a known magnet or with a U, 83 quadrupole couplings lay typically 10% from the measured ones, but small ones can be far off, and in four salts with nearly degenerate d orbitals Fe's Mössbauer splittings were mostly 1.6 to 3 times too large."}, "notes": ["The gradients are for atoms at rest. Vzz is the tensor's principal value of largest size. A coupling is the size of eQVzz/h, for the isotope's tabulated quadrupole moment Q (Stone, IAEA, INDC(NDS)-0833, 2021). A site's number counts its element's sites in the structure's order.", "Spin–orbit coupling is left out, which can move the gradients at and beside Pt. In our tests it moved some heavy elements' by next to nothing, and Bi's in Bi₂Se₃ by over half.", "The gradients are those of the magnetic state, whose order, uneven filling of the orbitals or slight distortion can give a site a gradient or an asymmetry that the structure's symmetry forbids. Where it makes a site's atoms differ, the largest is given. An NQR line leaves out the hyperfine field of that order, which would split it.", "The remaining notes are on the crystal's structure and ground state.", "r²SCAN+U can choose the wrong magnetic order, or give one to a crystal that really has none."], "caution": "Some of these results are doubtful; see the notes after them.", "values": {"sites": {"Li": {"Vzz_1e21_V_per_m2": 0.0}, "Fe": {"Vzz_1e21_V_per_m2": -3.02, "asymmetry": 0.62}, "Pt": {"Vzz_1e21_V_per_m2": null}, "O1": {"Vzz_1e21_V_per_m2": -4.76, "asymmetry": 0.0, "isotope": "17O", "quadrupole_coupling_size_MHz": 2.95, "highest_NQR_line_MHz": 0.884}, "O2": {"Vzz_1e21_V_per_m2": 8.75, "asymmetry": 0.45, "isotope": "17O", "quadrupole_coupling_size_MHz": 5.41, "highest_NQR_line_MHz": 1.57}}}, "structure": {"cell": {"a": 5.921, "c": 14.806}, "sites": [["Li", "6c", 0, 0, 0.3691], ["Fe", "9d", 0.5, 0, 0.5], ["Pt", "3a", 0, 0, 0], ["O", "6c", 0, 0, 0.2345], ["O", "18h", 0.1521, 0.8479, 0.0858]], "relaxed_in": "r²SCAN+U (U = 2.5 eV on Fe)", "starting_structure": "a calculated one, made by putting other elements into a structure from the Materials Project or the Crystallography Open Database and relaxing it with the learned potential PET-OMat"}, "ground_state": {"method": "r²SCAN+U", "program": "dft", "energy_above_hull_meV_per_atom": 32, "magnetic_order": "ferromagnetic", "kind_of_order_is_decided_in_this_method": false}, "notes_on_the_results": {"notes": ["In 10²¹ V/m², Vzz comes out as −5.14 (asymmetry 0.00) at Pt. That isn't given as a value, since it's what is left of large parts that cancel, on which our codes have disagreed.", "At Li, Vzz is under 0.005 in size, and is counted as zero.", "At Fe, O1 and O2, a coarser mesh of k-points may change the gradient by up to a quarter, or by 0.04 × 10²¹ V/m² where it is small.", "The remaining notes are on the crystal's structure and ground state.", "The magnetic order is undecided, since the lowest states are too close to rank with confidence.", "The electrons with a U may settle in several states, and this is the lowest that a search found in this cell.", "The ground state's Fermi level lies about 0.5 eV below a gap of about 1.1 eV, with 1 hole between them for every 14 atoms.", "The crystal comes out as a metal with its U, which suits insulators: a U favours moments, and an order of charges or orbitals that would open a gap can be missed."]}, "run_times": {"this_property": ["r²SCAN+U single point with electric field gradients, 2 runs (14 atoms, spin-polarised): 48 s (9×9×9 k-mesh) and 63 s (11×11×11 k-mesh) on 16 vCPUs (Intel Xeon)."]}}